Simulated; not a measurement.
{"formula": "Ti5Co4Au", "space_group": "P4/mmm", "property": "magnetic ground state among collinear orders", "method": {"name": "r²SCAN", "program": "dft", "known_error": "On metals of V to Ni other than oxides and halides in our tests, it told rightly whether a magnet has a net moment or is an antiferromagnet in 82 of 96, made strong magnets' net moments 14% too large on average, and gave moments to 13 of 22 that have no magnetic order. Its competing phases and elements may have used any of our builds. Put on one zero, their energies agreed within 0.13 meV per atom in nine of ten, but about one magnetic run in fifty ended in another state."}, "notes": ["The moments are spins alone, and a site's is that within a sphere whose radius is about 0.4 of its atom's shortest bond.", "A label such as Ti1 counts that element's sites, in the structure's order.", "The values with spin–orbit coupling rest on a further run, with no atom moved and the spins started along c. All the others leave it out.", "The polarisation is averaged over about 0.1 eV.", "Moments that are too large can reverse the polarisation's sign, as they do in iron.", "r²SCAN puts the magnetic metals Cr, Fe and Co too low in energy beside many of their compounds, so one that has been made can seem unstable, most of all where that element is among its competing phases.", "In our tests r²SCAN made most magnetic metals' net moments too large, a few by over half. A weak moment can be several times too large, and even a large one may not be real."], "caution": "Some of these results are doubtful; see the notes after them.", "values": {"magnetic_order": "ferromagnetic", "kind_of_order_is_decided_in_this_method": false, "net_moment_μB_per_formula_unit": 4.45, "magnetisation_T": 0.37, "site_moments_μB": {"Ti1": -0.28, "Ti2": -0.29, "Ti3": 0.23, "Co1": 1.37, "Co2": 1.41}, "spin_polarisation_at_fermi_level_percent": 51, "with_spin_orbit": {"sizes_of_spin_moments_μB": {"Ti": 0.26, "Co": 1.39}, "net_spin_moment_μB_per_formula_unit": 4.46}, "without_it_on_the_same_k_points": {"sizes_of_spin_moments_μB": {"Ti": 0.26, "Co": 1.4}, "net_spin_moment_μB_per_formula_unit": 4.47}, "list_of_orders": [{"order": "parallel spins", "energy_meV_per_magnetic_atom": 0}, {"order": "spins opposed in none of the Co1–Co2 pairs at 2.97 Å, none of the Co1–Co1 pairs at 2.98 Å and all of the Co2–Co2 pairs at 6.99 Å", "energy_meV_per_magnetic_atom": 2.4}, {"order": "spins opposed in half of the Co1–Co2 pairs at 2.97 Å, none of the Co1–Co1 pairs at 2.98 Å and all of the Co2–Co2 pairs at 6.99 Å", "energy_meV_per_magnetic_atom": 16.8}, {"order": "spins opposed in all of the Co1–Co2 pairs at 2.97 Å, none of the Co1–Co1 pairs at 2.98 Å and all of the Co2–Co2 pairs at 6.99 Å", "energy_meV_per_magnetic_atom": 24}]}, "structure": {"cell": {"a": 2.972, "c": 15.915}, "sites": [["Ti", "1a", 0, 0, 0], ["Ti", "2g", 0, 0, 0.1887], ["Ti", "2g", 0, 0, 0.3782], ["Co", "2h", 0.5, 0.5, 0.0938], ["Co", "2h", 0.5, 0.5, 0.2804], ["Au", "1d", 0.5, 0.5, 0.5]], "relaxed_in": "r²SCAN", "starting_structure": "a guess, made by putting other elements into a known structure and scaling its cell"}, "ground_state": {"method": "r²SCAN", "program": "dft", "energy_above_hull_meV_per_atom": 34}, "notes_on_the_results": {"notes": ["By their coarse meshes of k-points, the list's energies can be several meV off.", "The magnetic order is undecided, since the lowest states are too close to rank with confidence. One of them has opposed spins and no net moment, and the values are for another. The opposed moments on Ti are too small to count in the order's name, and over 0.5 μB they would make it ferrimagnetic.", "This is the lowest state found from 28 collinear starts. The list's distances and energies, per Co, are from rougher runs with fewer k-points, on the structure relaxed from parallel spins. With the two compared states relaxed and with the full k-points, the best other state lies 1.7 meV per Co higher. The list leaves out further states, from +22 up."]}}